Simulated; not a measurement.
{"formula": "NpPd2Ge2", "space_group": "I4/mmm", "property": "Mössbauer parameters", "of": {"nucleus": "237Np"}, "method": {"name": "r²SCAN", "program": "dft", "known_error": "In our tests its isomer shifts missed 6 measured ones by 6 mm/s on average, of a range of 92."}, "notes": ["The parameters are for atoms at rest. They are calculated with harder PAW data than usual. Velocities are for the γ ray of 59.54 keV. The coupling is eQVzz, for the ground level's tabulated quadrupole moment Q of +3886 mb (Stone, IAEA, INDC(NDS)-0833, 2021).", "The isomer shift is against NpAl₂, from the density at the nucleus by a straight line that is fitted to the measured shifts of 6 sites. So few sites, of which only one is in a metal, make the known error itself unsure. The one of Np(VI) was missed by 16 mm/s when it was left out of the fit. We haven't compared this nucleus's calculated couplings with measured ones.", "Spin–orbit coupling is left out, which can move the gradients at and beside Np. In our tests it moved some heavy elements' by next to nothing, and Bi's in Bi₂Se₃ by over half.", "The gradients are those of the magnetic state, whose order, uneven filling of the orbitals or slight distortion can give a site a gradient or an asymmetry that the structure's symmetry forbids.", "The remaining notes are on the crystal's structure and ground state.", "A partly filled 5f shell has several states in r²SCAN, and a calculation can end in one that is up to 0.1 eV per atom above the lowest, with another gap and another ranking of the magnetic orders. In our tests, r²SCAN's volumes for metals with moments on uranium, plutonium or americium ran from 6% too small to 15% too large.", "The ground state's moments on neptunium are the spins alone, without the orbital moments that spin–orbit coupling brings. The real moments on neptunium, and their order, may be quite different, and in many such metals they vanish.", "DFT can miss strong correlation in the 5f bands of neptunium, so the real states at the Fermi level may be quite different.", "r²SCAN can give a metal moments that are too large, or that the real one lacks, and can choose the wrong order."], "caution": "The crystal's structure or ground state is in some doubt; see the notes after the results.", "values": {"sites": {"Np": {"isomer_shift_mm_per_s": 22, "quadrupole_coupling_mm_per_s": null}}}, "structure": {"cell": {"a": 4.288, "c": 10.184}, "sites": [["Np", "2a", 0, 0, 0], ["Pd", "4d", 0, 0.5, 0.25], ["Ge", "4e", 0, 0, 0.3797]], "relaxed_in": "r²SCAN", "starting_structure": "a calculated one from the Materials Project"}, "ground_state": {"method": "r²SCAN", "program": "dft", "energy_above_hull_meV_per_atom": 0, "magnetic_order": "antiferromagnetic"}, "notes_on_the_results": {"notes": ["At Np the calculation gives a quadrupole coupling eQVzz of +4.70 mm/s, from Vzz = +2.40 towards a neighbouring Pd and η = 0.81, with Vzz in 10²¹ V/m².", "No quadrupole coupling is given as a value, since the f shell may be partly filled, and this calculation can't be relied on for which of its orbitals are filled.", "No hyperfine field is given, since at Np it usually comes mostly from the 5f electrons' orbital moment, which needs spin–orbit coupling.", "The remaining notes are on the crystal's structure and ground state.", "In its magnetic order, a distortion strains the crystal by up to 0.7% and shifts atoms by up to 0.01 Å, which is averaged out in the structure that is given."]}, "run_times": {"this_property": ["r²SCAN single point with electric field gradients, with its SCF unconverged (10 atoms, 2,304 k-points, spin-polarised, 800 eV cutoff): 11 min on 32 vCPUs (AMD EPYC).", "r²SCAN single point with electric field gradients, with its SCF unconverged (10 atoms, 1,152 k-points, spin-polarised, 800 eV cutoff): 10 min on 16 vCPUs (AMD EPYC).", "r²SCAN single point with electric field gradients (10 atoms, 2,304 k-points, spin-polarised, 800 eV cutoff): 6.7 min on 32 vCPUs (AMD EPYC).", "r²SCAN single point with electric field gradients (10 atoms, 1,152 k-points, spin-polarised, 800 eV cutoff): 6.3 min on 16 vCPUs (AMD EPYC).", "Together these used 14 vCPU-hours."]}}